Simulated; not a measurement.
{"formula": "ThAs2", "space_group": "P4/nmm", "property": "surface energy and work function", "of": {"face": "(1 0 1)", "termination": "As, with As at 0.51 Å and Th at 1.32 Å beneath it as cut"}, "method": {"name": "r²SCAN on a slab", "program": "dft"}, "notes": ["The cut breaks 15.3 Th–As (2.99 to 3.18 Å) and 5.1 As–As (2.90 Å) bonds per nm², for the two new faces together.", "The slab is bare and stoichiometric. A learned potential (PET-OMat) chose its cut and starting positions, from which r²SCAN relaxed it.", "The values leave out spin–orbit coupling.", "The remaining notes are on the crystal's structure and ground state.", "A real form can lie above another if it is made at high pressure or temperature. DFT can also misrank two forms, as r²SCAN puts rutile above anatase, and hcp Co above bcc."], "caution": "Some of these results are doubtful; see the notes after them.", "values": {"surface_energy_J_per_m2": null, "work_function_eV": null}, "structure": {"origin_choice": 2, "cell": {"a": 4.107, "c": 8.612}, "sites": [["Th", "2c", 0.25, 0.25, 0.282], ["As", "2a", 0.75, 0.25, 0], ["As", "2c", 0.25, 0.25, 0.637]], "relaxed_in": "r²SCAN", "starting_structure": "a measured one from the Crystallography Open Database", "slab": {"atoms": 24, "thickness_A": 14.8, "surface_cell": {"a": 4.11, "b": 9.54, "gamma": 90.0}}}, "ground_state": {"method": "r²SCAN", "program": "dft", "energy_above_hull_meV_per_atom": 14, "magnetic_order": "none"}, "notes_on_the_results": {"notes": ["More than 3.5 Å below the face, neighbouring atoms move 0.5 Å against each other as the slab relaxes, so it may no longer be a piece of this crystal. So its figures are unreliable, and none is given as a value.", "The remaining notes are on the crystal's structure and ground state.", "The crystal lies 14 meV per atom above another structure of this formula, one built by analogy with a form of ThP₂, in space group Pnma."], "on_the_method": {"known_error": "None applies, since it gives no value."}}, "run_times": {"this_property": ["The learned potential PET-OMat, first guess at the structure, which DFT may not use (6 atoms): 8 s on 4 vCPUs (AMD EPYC).", "The learned potential PET-OMat, screening and relaxations of candidate slabs, 3 runs (at most 112 atoms): from 38 s (1 face) to 1.7 min (12 faces) on 16 vCPUs, summing to 3.0 min.", "r²SCAN relaxation in a fixed cell, 4 runs (cell with vacuum): from 8 s (12 atoms, 81 k-points, 4 steps) to 5.0 min (48 atoms, 25 k-points, 6 steps) on 16 vCPUs, summing to 7.6 min.", "r²SCAN single point, 4 runs: from 21 s (6 atoms, 1,568 k-points) to 82 s (6 atoms, 1,512 k-points) on 4 vCPUs, summing to 3.5 min.", "r²SCAN single point, 4 runs: from 14 s (12 atoms, 784 k-points) to 2.2 min (48 atoms, 49 k-points, cell with vacuum) on 16 vCPUs (AMD EPYC), summing to 3.5 min.", "Together these used 4.0 vCPU-hours.", "These runs were for 4 cuts of its faces together."]}}